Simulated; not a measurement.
{"series": "Knocking atoms off bare Si(100), with buckled dimers (p(2×2)), then modified (added F: 2 in the cell, or 1.7 per nm²), along the normal", "what_changes": "the kicked atoms", "about": "These values are gathered from the members' own records, and the series may have further members that aren't given here. A pair of members is compared in the methods that have both. The methods disagree on it if two put it in opposite orders, each by more than any stated margin, and it's otherwise too close to tell if one is within that margin. Signs are counted likewise. A percentage is null where the mean size is within the margin. Agreement between methods doesn't show that they're right.", "quantities": [{"quantity": "the least kick that takes it off, in eV", "methods_and_checks": ["Molecular dynamics in r²SCAN in VASP, on few k-points, with each threshold found to within 3%. Where surfaces are compared, each has one site, chosen for its few bonds to the host, and beside a foreign atom if any is. It needn't be the easiest site. A group's atoms all get the same velocity, and the threshold for a recoil of just one of them could be quite different. A sample was searched again in other functionals. Three thresholds in r²SCAN were checked against electron-beam damage. A threshold's largest part is the energy to free an atom, which was checked by 24 elements' cohesive energies, without zero-point or spin–orbit terms. In r²SCAN those are a mean of 0.36 eV (6%) off, and the differences between elements 0.51 eV (25%), of which 94% have the right sign. The three thresholds meet the marks that were set beforehand, but those differences miss theirs, of 20%, so a comparison between elemental solids is rough."], "members": [{"member": "F from atom 72, with 1 bond to Si", "r²SCAN": 6.68}, {"member": "SiF from atom 70, with 3 bonds to Si", "r²SCAN": 7.91}]}, {"quantity": "the frozen removal energy, in eV", "methods_and_checks": ["In VASP, on few k-points. The energy to take the kicked atoms far away with every atom frozen, theirs and the slab's, as single points on the r²SCAN structure. The slab and the free atoms are each neutral, and each the lowest that a few starting spins led to. The other methods start from r²SCAN's electronic states, and only rVV10 has long-range dispersion. Nothing relaxes, so it's more than a desorption energy. It can't be measured."], "members": [{"member": "F from atom 72, with 1 bond to Si", "r²SCAN": 5.74, "r²SCAN+rVV10": 5.78, "PBEsol": 6.08, "RPBE": 5.51, "HSE06": 5.64}, {"member": "SiF from atom 70, with 3 bonds to Si", "r²SCAN": 6.03, "r²SCAN+rVV10": 6.19, "PBEsol": 5.85, "RPBE": 5.18, "HSE06": 6.19}], "agreement": {"margin": 0.1, "all methods": {"on_each_member's_sign": {"agree": 2, "disagree": 0}, "on_each_pair's_order": {"agree": 0, "disagree": 1}}, "r²SCAN+rVV10 against r²SCAN": {"on_each_member's_sign": {"agree": 2, "disagree": 0}, "on_each_pair's_order": {"agree": 1, "disagree": 0}, "mean_difference": 0.1, "mean_absolute_difference_as_percent_of_the_mean_size": 1.7, "mean_absolute_difference_in_changes_between_members_as_percent_of_their_mean_size": 41.4}, "PBEsol against r²SCAN": {"on_each_member's_sign": {"agree": 2, "disagree": 0}, "on_each_pair's_order": {"agree": 0, "disagree": 1}, "mean_difference": 0.08, "mean_absolute_difference_as_percent_of_the_mean_size": 4.4, "mean_absolute_difference_in_changes_between_members_as_percent_of_their_mean_size": 179.3}, "RPBE against r²SCAN": {"on_each_member's_sign": {"agree": 2, "disagree": 0}, "on_each_pair's_order": {"agree": 0, "disagree": 1}, "mean_difference": -0.54, "mean_absolute_difference_as_percent_of_the_mean_size": 9.2, "mean_absolute_difference_in_changes_between_members_as_percent_of_their_mean_size": 213.8}, "HSE06 against r²SCAN": {"on_each_member's_sign": {"agree": 2, "disagree": 0}, "on_each_pair's_order": {"agree": 1, "disagree": 0}, "mean_difference": 0.03, "mean_absolute_difference_as_percent_of_the_mean_size": 2.2, "mean_absolute_difference_in_changes_between_members_as_percent_of_their_mean_size": 89.7}}}]}